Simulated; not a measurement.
{"material": "amorphous Nb₀.₈Sn₀.₂O₂.₄ on GaN", "family": "amorphous insulators on GaN and silicon carbide", "design": {"channel": "GaN", "host": "Nb", "guest": "Sn", "share": 0.2, "nitrogen": 0}, "what": "one cell of amorphous Nb₀.₈Sn₀.₂O₂.₄", "formula": "Nb24Sn6O72", "method": "Quenched from the melt with the learned potential PET-MAD, which also gave the vibrations, and relaxed with its cell in r²SCAN (our DFT code). The gap with vibrations is from one snapshot, so its difference from the gap at rest is noisy. A gap is at Γ. It passes over one filled level for every 20 anions, and up to as many empty ones that are spread over fewer than ten atoms. Our DFT code is version 0.2.0, and VASP is version 6.6.1, in our patched build r10. PET-MAD gives forces in two ways, as the gradient of its energy and by a quicker direct prediction, which needn't agree with it. This cell was quenched with the gradient, and the glasses in the method's own check against measurements with the direct forces. The optical permittivity is from r²SCAN in VASP.", "check_against_measurements": {"summary": "Barriers for holes were compared with 18 photoemission values from three groups, mostly of simple oxides on GaN. A change of insulator within one group's values was 0.63 eV off, against 1.03 eV for predicting no change, but among the metal oxides alone it was hardly better than predicting no change. Barriers for electrons failed the same check (1.6 eV off, no better than no change), and oxynitrides, the interface's own dipole and the other properties are unchecked.", "properties": {"barrier for holes": {"bar": "missed, with an error in a change of 0.63 eV, where 0.5 was allowed and predicting no change gives 1.03", "least_change_taken_as_resolved": "0.65 eV"}}, "failed": {"barrier for electrons": "an error in a change of 1.63 eV, against a bar of 0.50 and 1.60 for predicting no change"}}, "known_limit": "Against 12 measured cases on GaN and SiC, ten of this method's conduction edges were within about 0.8 eV, as often high as low. MgO's was about 3 eV too low, and that of an oxide of Al and Ti 1.5 eV too high. So a change in the barrier for electrons between insulators was no better than predicting none.", "caveats": ["By our own rule, a cell is partly crystallised if its cations' strongest Bragg peak is over half a perfect crystal's. Glassy ones have 0.15 to 0.4 of it, and some lie between.", "The hybrid's gaps of these glasses can miss those of real films by about 2 eV either way. Silica's is 9.9 eV against a measured 8.9 (Afanas'ev and Stesmans, 2000), and MgO's barriers on GaN are 2.3 eV for holes and 0.1 for electrons, against a measured 1.2 and 2.8 (Supardan and colleagues, 2019)."], "quench_ps": 13.8, "partly_crystallised": false, "density_g_cm3": 3.964, "optical_permittivity_zz": 3.753, "gap_ev": {"r2scan": 3.457, "hse06": 4.498, "dielectric_dependent_pbe0": 5.415, "dielectric_dependent_pbe0_with_vibrations": 5.159}, "cations": {"Nb": {"anions_around": 5.125, "median_bond_angstrom": 1.916}, "Sn": {"anions_around": 5.333, "median_bond_angstrom": 2.02}}, "largest_force_left_ev_angstrom": 0.048, "structure_from_learned_potential": {"lattice_angstrom": [[11.963, 0.0, 0.0], [0.0, 11.963, 0.0], [0.0, 0.0, 11.963]], "sites_fractional": [["O", 0.8743, 0.991, 0.2728], ["Nb", 0.2095, 0.2989, 0.6154], ["Nb", 0.7145, 0.9582, 0.2151], ["O", 0.1261, 0.3525, 0.0052], ["Nb", 0.8133, 0.4238, 0.2705], ["O", 0.7349, 0.3664, 0.1423], ["O", 0.2214, 0.4453, 0.6565], ["Nb", 0.959, 0.3919, 0.9973], ["O", 0.6913, 0.6011, 0.6759], ["O", 0.04, 0.5249, 0.9223], ["Nb", 0.084, 0.6516, 0.8497], ["O", 0.955, 0.034, 0.0419], ["O", 0.8975, 0.2519, 0.9546], ["O", 0.5699, 0.2339, 0.4741], ["O", 0.1804, 0.7761, 0.3433], ["Nb", 0.0163, 0.5925, 0.5529], ["O", 0.7478, 0.0812, 0.1243], ["O", 0.4819, 0.6187, 0.7373], ["Nb", 0.0732, 0.9325, 0.9693], ["O", 0.7807, 0.8051, 0.1901], ["O", 0.317, 0.6322, 0.5651], ["Nb", 0.0121, 0.0121, 0.2129], ["O", 0.7078, 0.057, 0.5284], ["O", 0.8059, 0.8173, 0.688], ["O", 0.1811, 0.0453, 0.9454], ["O", 0.0609, 0.2504, 0.6323], ["O", 0.3687, 0.7956, 0.4213], ["O", 0.6979, 0.3891, 0.367], ["O", 0.6093, 0.0362, 0.3149], ["O", 0.452, 0.1425, 0.8575], ["Nb", 0.9728, 0.2914, 0.5001], ["O", 0.2711, 0.1219, 0.3525], ["Sn", 0.5614, 0.8082, 0.9917], ["O", 0.9307, 0.3738, 0.3632], ["O", 0.6137, 0.5741, 0.0562], ["O", 0.4559, 0.0202, 0.4498], ["O", 0.3378, 0.6062, 0.2765], ["Sn", 0.3677, 0.0411, 0.5958], ["O", 0.823, 0.4726, 0.963], ["Nb", 0.6087, 0.9587, 0.4806], ["O", 0.0745, 0.1592, 0.2013], ["O", 0.8031, 0.5781, 0.2598], ["O", 0.5402, 0.3439, 0.038], ["O", 0.1274, 0.7873, 0.9239], ["O", 0.1293, 0.5984, 0.451], ["Sn", 0.4539, 0.592, 0.1511], ["Nb", 0.5096, 0.1984, 0.0057], ["O", 0.6889, 0.6478, 0.4414], ["O", 0.4375, 0.7139, 0.0377], ["Nb", 0.5761, 0.4836, 0.7221], ["Nb", 0.7335, 0.7082, 0.5779], ["O", 0.8902, 0.6808, 0.5257], ["Nb", 0.6741, 0.4448, 0.0152], ["O", 0.6527, 0.1706, 0.7171], ["O", 0.2957, 0.0259, 0.7477], ["Nb", 0.2818, 0.6693, 0.4034], ["O", 0.4482, 0.4437, 0.4607], ["O", 0.0649, 0.6485, 0.6904], ["Sn", 0.8141, 0.1067, 0.9755], ["O", 0.2433, 0.6151, 0.8134], ["O", 0.3547, 0.9548, 0.2537], ["O", 0.7574, 0.9927, 0.859], ["O", 0.5138, 0.922, 0.8846], ["O", 0.164, 0.3228, 0.4575], ["Sn", 0.5933, 0.0397, 0.8016], ["Nb", 0.8288, 0.8285, 0.8369], ["O", 0.5208, 0.0001, 0.6488], ["O", 0.246, 0.9598, 0.5201], ["Nb", 0.3374, 0.562, 0.6991], ["O", 0.9718, 0.4475, 0.5676], ["Nb", 0.1594, 0.219, 0.327], ["Nb", 0.7056, 0.7089, 0.2905], ["O", 0.3344, 0.2342, 0.0037], ["Nb", 0.5267, 0.3716, 0.3617], ["Nb", 0.6777, 0.2339, 0.5791], ["Nb", 0.2858, 0.1305, 0.8576], ["O", 0.6484, 0.1579, 0.94], ["O", 0.4472, 0.2534, 0.2896], ["O", 0.6916, 0.8603, 0.3684], ["O", 0.6252, 0.4354, 0.8575], ["Nb", 0.2599, 0.3561, 0.0777], ["O", 0.6055, 0.904, 0.1184], ["O", 0.9294, 0.7098, 0.8578], ["Sn", 0.4477, 0.0904, 0.2882], ["O", 0.6243, 0.8236, 0.5669], ["O", 0.3288, 0.2021, 0.5864], ["O", 0.6544, 0.3855, 0.6234], ["O", 0.08, 0.894, 0.121], ["Nb", 0.2565, 0.915, 0.3695], ["O", 0.7068, 0.7715, 0.9179], ["O", 0.834, 0.2436, 0.542], ["O", 0.2245, 0.2455, 0.7842], ["O", 0.2224, 0.3313, 0.2266], ["O", 0.3382, 0.4865, 0.0682], ["O", 0.5186, 0.4649, 0.2363], ["O", 0.4317, 0.4225, 0.7084], ["O", 0.0256, 0.1735, 0.4113], ["O", 0.9609, 0.9248, 0.8601], ["O", 0.9463, 0.4082, 0.1441], ["O", 0.5671, 0.6928, 0.2386], ["O", 0.1069, 0.971, 0.3274], ["O", 0.4861, 0.1059, 0.1213]]}, "structure_after_r2scan": {"lattice_angstrom": [[11.723, -0.156, 0.146], [-0.156, 12.046, 0.07], [0.146, 0.07, 12.148]], "sites_fractional": [["O", 0.8725, 0.0035, 0.2728], ["Nb", 0.2076, 0.2954, 0.615], ["Nb", 0.7161, 0.9654, 0.2155], ["O", 0.1288, 0.3548, 0.0035], ["Nb", 0.8163, 0.4369, 0.2715], ["O", 0.7302, 0.3834, 0.1494], ["O", 0.2181, 0.4426, 0.6514], ["Nb", 0.9589, 0.3894, 0.9981], ["O", 0.6961, 0.5995, 0.6738], ["O", 0.039, 0.526, 0.9257], ["Nb", 0.084, 0.6522, 0.851], ["O", 0.9511, 0.0235, 0.0428], ["O", 0.8994, 0.2473, 0.958], ["O", 0.5666, 0.2384, 0.4754], ["O", 0.1756, 0.7711, 0.3573], ["Nb", 0.0188, 0.5881, 0.5588], ["O", 0.7457, 0.0911, 0.1243], ["O", 0.4841, 0.6158, 0.7315], ["Nb", 0.0742, 0.928, 0.9734], ["O", 0.7878, 0.8162, 0.1929], ["O", 0.3195, 0.632, 0.564], ["Nb", 0.0187, 0.0072, 0.2159], ["O", 0.7056, 0.0612, 0.5234], ["O", 0.8111, 0.8184, 0.6869], ["O", 0.183, 0.0441, 0.9495], ["O", 0.0558, 0.2437, 0.622], ["O", 0.3713, 0.7958, 0.421], ["O", 0.6967, 0.4007, 0.3682], ["O", 0.6074, 0.0395, 0.3144], ["O", 0.4507, 0.1373, 0.8564], ["Nb", 0.9756, 0.2978, 0.4905], ["O", 0.2694, 0.1188, 0.3611], ["Sn", 0.5612, 0.8133, 0.9945], ["O", 0.935, 0.3913, 0.3645], ["O", 0.609, 0.575, 0.0518], ["O", 0.4527, 0.0185, 0.4529], ["O", 0.3356, 0.6102, 0.2751], ["Sn", 0.3627, 0.0392, 0.5975], ["O", 0.8221, 0.4653, 0.9613], ["Nb", 0.6073, 0.9586, 0.481], ["O", 0.0966, 0.1463, 0.1974], ["O", 0.8115, 0.5898, 0.2611], ["O", 0.544, 0.3323, 0.0421], ["O", 0.1278, 0.7837, 0.9278], ["O", 0.132, 0.5884, 0.4539], ["Sn", 0.4545, 0.5941, 0.1522], ["Nb", 0.5064, 0.1902, 0.0051], ["O", 0.6915, 0.657, 0.4424], ["O", 0.4345, 0.7194, 0.0463], ["Nb", 0.577, 0.4812, 0.7247], ["Nb", 0.7382, 0.7104, 0.5784], ["O", 0.8961, 0.6787, 0.5275], ["Nb", 0.6695, 0.4452, 0.0177], ["O", 0.655, 0.1681, 0.7137], ["O", 0.2892, 0.027, 0.7483], ["Nb", 0.2834, 0.6666, 0.4055], ["O", 0.4409, 0.4422, 0.4561], ["O", 0.0666, 0.6446, 0.6928], ["Sn", 0.8148, 0.1007, 0.975], ["O", 0.2444, 0.6121, 0.8113], ["O", 0.3498, 0.9538, 0.2593], ["O", 0.7612, 0.9916, 0.8559], ["O", 0.5119, 0.9206, 0.8853], ["O", 0.1684, 0.3211, 0.4547], ["Sn", 0.5924, 0.0385, 0.7992], ["Nb", 0.8314, 0.8291, 0.8334], ["O", 0.5167, 0.9973, 0.6496], ["O", 0.24, 0.952, 0.5281], ["Nb", 0.3364, 0.56, 0.6958], ["O", 0.9702, 0.4436, 0.5739], ["Nb", 0.1669, 0.2209, 0.3248], ["Nb", 0.7108, 0.7168, 0.2924], ["O", 0.3345, 0.2362, 0.9953], ["Nb", 0.5243, 0.3733, 0.3596], ["Nb", 0.6748, 0.2361, 0.577], ["Nb", 0.2818, 0.1323, 0.8545], ["O", 0.6473, 0.1487, 0.9371], ["O", 0.4469, 0.2507, 0.2922], ["O", 0.687, 0.8654, 0.3659], ["O", 0.619, 0.4368, 0.8609], ["Nb", 0.2643, 0.357, 0.0724], ["O", 0.6099, 0.9081, 0.1163], ["O", 0.9282, 0.7089, 0.8551], ["Sn", 0.4454, 0.0892, 0.2912], ["O", 0.6308, 0.8273, 0.5679], ["O", 0.3271, 0.1991, 0.5854], ["O", 0.6542, 0.3839, 0.6269], ["O", 0.0801, 0.8902, 0.1239], ["Nb", 0.2544, 0.9102, 0.3791], ["O", 0.7059, 0.7729, 0.9179], ["O", 0.8314, 0.2491, 0.5299], ["O", 0.2177, 0.2438, 0.7794], ["O", 0.2279, 0.3319, 0.2207], ["O", 0.3435, 0.4885, 0.0637], ["O", 0.5121, 0.4639, 0.2343], ["O", 0.4283, 0.4206, 0.7096], ["O", 0.0189, 0.1832, 0.3932], ["O", 0.9677, 0.9217, 0.8604], ["O", 0.9454, 0.4064, 0.1428], ["O", 0.5736, 0.6902, 0.237], ["O", 0.1017, 0.9621, 0.3332], ["O", 0.4755, 0.1028, 0.1231]]}, "run_times": ["r²SCAN and HSE06 on the channel's crystal in our DFT code (4 atoms): 11 s on 16 vCPUs (Intel Xeon).", "melt and quench of the insulator on the channel with PET-MAD, 10 runs (279 atoms): 1,299 to 2,410 s each on 16 vCPUs (AMD EPYC).", "r²SCAN relaxation of the stack in our DFT code, 10 runs (369 atoms): 455 to 1,884 s each on 16 vCPUs (Intel Xeon).", "melt, quench and vibrations of the glass with PET-MAD, on its energy's gradient, 6 runs (102 atoms): 2,597 to 2,821 s each on 4 vCPUs (AMD EPYC).", "r²SCAN relaxation of the glass in our DFT code, 6 runs (102 atoms): 143 to 684 s each on 16 vCPUs (AMD EPYC).", "levels of the glass in our DFT code, once with HSE06 and twice with dielectric-dependent PBE0, 6 runs (102 atoms): 307 to 449 s each on 16 vCPUs (AMD EPYC, Intel Xeon)."]}